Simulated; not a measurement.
{"formula": "Ag3InF6", "space_group": "R-3c", "property": "band gap under pressure", "method": {"name": "r²SCAN, from cells of slightly less and more volume with the shape and atoms relaxed, at 0 K", "program": "dft", "known_error": "In our tests of r²SCAN on nine mostly stiff crystals without moments, the gap's dE/d ln V was on average 1.0 eV from the measured one and its dE/dP 7 meV per GPa, though a soft crystal's error per GPa can be many times that."}, "notes": ["The remaining notes are on the crystal's structure and ground state.", "r²SCAN puts Cu's and Ag's filled d levels too high, so such a compound's gap is typically 1 to 2 eV too narrow, and can close."], "caution": "Some of these results are doubtful; see the notes after them.", "values": {"gap_slope_with_pressure_meV_per_GPa": -34.9, "gap_slope_with_log_volume_eV": 1.46, "least_direct_gap_slope_with_log_volume_eV": 1.46, "hydrostatic_bulk_modulus_GPa": 41.9}, "structure": {"cell": {"a": 9.885, "c": 11.157}, "sites": [["Ag", "18e", 0.2243, 0, 0.25], ["In", "6b", 0, 0, 0], ["F", "36f", -0.0033, 0.1652, 0.6138]], "relaxed_in": "r²SCAN", "starting_structure": "a calculated one from the Open Quantum Materials Database"}, "ground_state": {"method": "r²SCAN", "program": "dft", "energy_above_hull_meV_per_atom": 33, "band_gap_eV": 1.33, "magnetic_order": "none"}, "notes_on_the_results": {"notes": ["With 2% less and more volume (steps of 0.02 in ln V), and the shape and atoms relaxed, the pressure changes by +0.89 and −0.78 GPa, which is a bulk modulus of 41.9 GPa. Each 1% of volume changes a by 0.12% and c by 0.76%.", "The r²SCAN gap changes by −27 meV when squeezed and by +31 meV when stretched, so dE/d ln V is 1.46 eV and dE/dP is −34.9 meV per GPa.", "The gap stays direct, so the least direct gap has nearly the same slope.", "In this method a strain lowers the structure's energy, so it is mechanically unstable, and these results are for it with its symmetry kept.", "The remaining notes are on the crystal's structure and ground state.", "Another structure of this formula, one from the Materials Project in space group P2_1/c, lies 20 meV per atom below the crystal."]}, "run_times": {"this_property": ["r²SCAN relaxation in a fixed cell, 5 runs (20 atoms, 128 k-points): from 11 s (2 steps) to 17 s (4 steps) on 16 vCPUs (AMD EPYC), summing to 65 s.", "r²SCAN single point with band energies, 3 runs (20 atoms, bands at 24 k-points): from 18 s (32 k-points) to 19 s (54 k-points) on 4 vCPUs (AMD EPYC), summing to 55 s.", "Together these used 21 vCPU-minutes."]}}